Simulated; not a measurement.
{"formula": "Al2SbAs", "space_group": "P-4m2", "property": "point defect", "of": {"defect": "Mg on Al's site"}, "method": {"name": "DD-RSH-CAM supercell at one k-point, with the atoms relaxed from where r²SCAN+rVV10 left them after a search in PBEsol, and corrected for its size", "program": "VASP 6.6.1, with our DFT code for the band gap and the permittivities, and pydefect 0.10.1 for the correction", "known_error": "Four deep acceptors' levels were 0.4 to 1.2 eV deeper than measured; those tests had no relaxation in the hybrid."}, "notes": ["Charges from +1 to −1 were calculated, in a supercell of 48 atoms whose images lie 11.1 Å apart. There, at one mean-value k-point, away from Γ, VASP relaxed nine defect structures with PBEsol, and then, with r²SCAN+rVV10, the best at each charge that the defect held. A relaxation stops, often at its first step in the second functional, once it is predicted to gain under 4 meV more in the first or 8 meV in the second, and that gain is counted. One that runs out of steps may have up to 50 meV left. The size correction (after Kumagai and Oba) uses a static permittivity of 11.0 to 11.2 by axis.", "Only the nearest neighbours are listed, so longer bonds may be left out.", "The remaining notes are on the crystal's structure and ground state.", "Without spin–orbit coupling, a narrow gap in r²SCAN+rVV10 of a compound of Sb, Te, Hg or Tl can be too wide as well as too narrow.", "With spin–orbit coupling a gap in r²SCAN+rVV10 is usually too narrow, so it needn't be nearer the real one than the gap without."], "caution": "Some of these results are doubtful; see the notes after them.", "structure": {"cell": {"a": 4.177, "c": 5.92}, "sites": [["Al", "2g", 0, 0.5, 0.2692], ["Sb", "1a", 0, 0, 0], ["As", "1c", 0.5, 0.5, 0.5]], "relaxed_in": "r²SCAN+rVV10", "starting_structure": "an ordered model of a disordered alloy, made by putting other elements into a structure from the Materials Project or the Crystallography Open Database and relaxing it with the learned potential PET-OMat"}, "values": {"host_band_gap_eV": 1.48, "stable_charges": [0, -1], "further_charges_may_be_stable": true, "transition_levels": [{"charges": "0/-1", "above_valence_band_eV": null, "below_conduction_band_eV": null}]}, "ground_state": {"method": "r²SCAN+rVV10", "program": "our DFT code", "energy_above_hull_meV_per_atom": 37, "magnetic_order": "none"}, "repeats": [{"of": "the study of a defect in DD-RSH-CAM", "report": ["Where the record gives no value, any figure that this repeat has for it isn't a value either.", "Our DFT code repeated one DD-RSH-CAM run for each charge that counts, on the structure that was picked from VASP's runs, with its own PAW files. Counting from the valence-band top, it has (0/−1) at 0.44 eV (0.40 eV). The defect's emission peaks at 0.87 eV (0.87 eV). The band is 0.24 eV wide (0.26 eV) at 300 K, but that keeps the phonons' energy from VASP's forces. The light is that of the transition that was picked from VASP's levels, and its relaxation is 0.17 eV (0.20 eV). VASP's values are in brackets. The relaxations, the gap, the step from the supercell's k-point to the true valence-band top and the permittivity weren't repeated. Our DFT code's orbitals weren't examined, so VASP's runs decide which states count.", "VASP finds no donor level, and the states that our DFT code repeated give none.", "The light's figures are only for information in both codes.", "The repeat doesn't remove any doubt that the notes give."], "run_times": {"this_calculation": ["Our DFT code, DD-RSH-CAM single point, 4 runs (48 atoms, 1 k-point): from 2.6 min to 7.3 min (spin-polarised) on 16 vCPUs (AMD EPYC), summing to 16 min.", "pydefect, finite-size charge corrections, 2 runs: 2 s each on 4 vCPUs (AMD EPYC).", "Our DFT code, r²SCAN+rVV10 single point with band energies (4 atoms, 245 k-points, bands at 26 k-points): 8 s on 4 vCPUs (AMD EPYC).", "Together these used 4.4 vCPU-hours."]}}], "notes_on_the_results": {"notes": ["VASP then relaxed the perfect cell and three of the defect's structures in DD-RSH-CAM, on the same lattice but without dispersion forces. The perfect cell's atoms moved by up to 0.02 Å, which gained 0.04 eV, and the defect's structures were given the same moves beforehand. The valence-band top is the perfect cell's highest level, moved by r²SCAN's step from its k-point to the true top. The gap of 1.48 eV is DD-RSH-CAM's by our DFT code on r²SCAN's structure, plus the 0.06 eV by which relaxing widened it at the cell's k-point. These values leave out spin–orbit coupling, which narrows the ground state's gap by 0.17 eV. DD-RSH-CAM's share of exact exchange falls from 100% at short range to 11% at long range, which is the inverse of the crystal's electronic permittivity, and is half way between at 0.4 Å.", "A carrier is widely spread in the hybrid. In so small a cell its exchange with itself and the size correction then make its level too deep, so that isn't settled. In our tests such acceptors came out 0.15 to 0.35 eV deeper than measured.", "With r²SCAN+rVV10, VASP also ran the states that are stable or nearly so in a larger supercell, of 96 atoms whose images lie 14.5 Å apart, but at a charge of 0, a carrier that was held in the first cell didn't stay localised there. So they all keep the first cell's energies, of which that state's is less sure than usual.", "As the Fermi level rises through the gap, the defect's charge goes from 0 to −1. (0/−1) isn't settled, and came out 0.40 eV above the valence-band top and 1.08 eV below the conduction-band bottom. No positive state was found to be stable in the gap (but no starting structure put a second hole into the first one's distortion).", "Counting from the valence-band top, the study from r²SCAN+rVV10's energies, in HSE06's gap of 1.3 eV, has (0/−1) at 0.41 eV. That puts (0/−1) 0.92 eV below HSE06's conduction-band bottom. That study's energy at a charge of 0 isn't plain r²SCAN's, whose self-interaction tends to spread a carrier. The trapped hole's energy is taken from its orbital, as calculated in the same structure without that carrier. Not all of that study's levels are settled.", "At a charge of −1, it has 2 As at 2.59 Å and 2 Sb at 2.72 Å, where Al had 2 As at 2.50 Å and 2 Sb at 2.62 Å. At a charge of 0, with one unpaired electron and 57% of the atoms' spin on two Sb, it has 2 As at 2.57 Å and 2 Sb at 2.81 Å, where Al had 2 As at 2.50 Å and 2 Sb at 2.62 Å.", "The defect's own relaxation in DD-RSH-CAM gained 0.00 eV at 0 and 0.00 eV at −1. At a charge of 0 a carrier has a wide orbital, which in so small a cell gains up to 0.19 eV too much by exchange with itself, so it may be bound that much less. With self-interaction taken out, the study in r²SCAN traps a hole 0.41 eV from the valence-band top, at a charge of 0. Methods can differ by half an eV or more on such a carrier, even on one structure.", "The following capture's numbers are only for information, and aren't settled, since its level isn't. At a charge of 0 the defect can capture an electron from the conduction-band bottom, which frees 1.08 eV. The atoms then move, by 1.5 amu^½ Å in mass-weighted distance, and give 0.20 eV to phonons, so the emission peaks at 0.87 eV. Of that relaxation, 0.03 eV is the correction for the cell's size, mostly for the ions' polarisation beyond it. The motion and its forces are only those within the cell. By the forces that set off that motion, the phonons' mean energy is 36 meV, and so the Huang–Rhys factor is 5.7. That makes the band 0.20 eV wide at half its height in the cold, and 0.26 eV at 300 K. The two states' parabolas cross 0.93 eV up, which is the classical barrier to capture without light. Any error in DD-RSH-CAM's gap passes into these energies."]}, "run_times": {"this_property": ["Our DFT code, r²SCAN DFPT permittivity and Born charges with their ground state (4 atoms, 216 k-points, 1,000-point k-mesh for the density and further k-points of its own for the field's response): 42 s on 4 vCPUs (AMD EPYC).", "Our DFT code, RPA@r²SCAN dielectric matrix at one q-point with its ground state (4 atoms, 4 k-points, 927 empty bands, 150 eV screening cutoff): 6 s on 16 vCPUs (AMD EPYC).", "Our DFT code, DD-RSH-CAM single point (4 atoms, 245 k-points): 23 s on 16 vCPUs (AMD EPYC).", "Our DFT code, DD-RSH-CAM's screened stand-in single point with band energies (4 atoms, 245 k-points, bands at 4 k-points): 59 s on 16 vCPUs (AMD EPYC).", "Our DFT code, r²SCAN single point, 2 runs (4 atoms): 5 s (96 k-points) and 9 s (392 k-points) on 4 vCPUs (AMD EPYC).", "Our DFT code, r²SCAN single point with band energies, 3 runs (4 atoms): from 5 s (96 k-points, bands at 78 k-points) to 5 s (245 k-points, bands at 4 k-points) on 4 vCPUs (AMD EPYC), summing to 15 s.", "Our DFT code, HSE06 single point with band energies (4 atoms, 245 k-points, bands at 4 k-points): 29 s on 16 vCPUs (AMD EPYC).", "Our DFT code, r²SCAN DFPT Γ-point phonons, permittivity and Born charges with their ground state (4 atoms, 216 k-points, 1,000-point k-mesh for the density and further k-points of its own for the field's response): 54 s on 4 vCPUs (AMD EPYC).", "pydefect, finite-size charge corrections, 18 runs: 2 to 3 s each on 4 vCPUs, summing to 37 s.", "Its runs, timed or not, include those on the perfect crystal, and the semilocal search for the defect's structures."]}}